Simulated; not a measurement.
{"formula": "Li8Rh4O11", "space_group": "P1", "property": "magnetic ground state among collinear orders", "method": {"name": "r²SCAN", "program": "dft", "known_error": "On oxides and halides that come out as metals without a U in our tests, it told rightly whether a magnet has a net moment or is an antiferromagnet in 25 of 44, and gave moments to 32 of 38 that have no magnetic order. Its competing phases and elements may have used any of our builds. Put on one zero, their energies agreed within 0.13 meV per atom in nine of ten, but about one magnetic run in fifty ended in another state."}, "notes": ["The moments are spins alone, and a site's is that within a sphere whose radius is about 0.4 of its atom's shortest bond. That holds only a third to three quarters of a 4d or 5d ion's spin.", "A label such as Rh1 counts that element's sites, in the structure's order.", "Without a U, r²SCAN can turn an insulating oxide or halide with moments into a metal.", "r²SCAN can give a metal moments that are too large, or that the real one lacks, and can choose the wrong order."], "caution": "Some of these results are doubtful; see the notes after them.", "values": {"magnetic_order": "ferromagnetic", "kind_of_order_is_decided_in_this_method": false, "net_moment_μB_per_formula_unit": 4.0, "magnetisation_T": 0.22, "site_moments_μB": {"Rh1": 0.57, "Rh2": 0.45, "Rh3": 0.45, "Rh4": 0.57, "O1": 0.06, "O2": 0.09, "O3": 0.17, "O4": 0.17, "O5": 0.07, "O6": 0.14, "O7": 0.12, "O8": 0.15, "O9": 0.07, "O10": 0.06, "O11": 0.14}, "spin_polarisation_at_fermi_level_percent": -100, "whole_band_gap_of_the_insulating_spin_eV": 1.61, "list_of_orders": [{"order": "parallel spins", "energy_meV_per_magnetic_atom": 0}, {"order": "spins opposed in none of the Rh1–Rh4 pairs at 2.67 Å, none of the Rh1–Rh2 pairs at 2.99 Å, none of the Rh3–Rh4 pairs at 3.00 Å and all of the Rh1–Rh4 pairs at 5.01 Å", "energy_meV_per_magnetic_atom": 2.1}, {"order": "spins opposed in none of the Rh1–Rh4 pairs at 2.67 Å, none of the Rh1–Rh2 pairs at 2.99 Å, all of the Rh3–Rh4 pairs at 3.00 Å and none of the Rh1–Rh4 pairs at 5.01 Å", "energy_meV_per_magnetic_atom": 3.6}, {"order": "spins opposed in all of the Rh1–Rh4 pairs at 2.67 Å, all of the Rh1–Rh2 pairs at 2.99 Å, all of the Rh3–Rh4 pairs at 3.00 Å and none of the Rh1–Rh4 pairs at 5.01 Å (0.4 μB on Rh)", "energy_meV_per_magnetic_atom": 40}]}, "structure": {"cell": {"a": 4.987, "b": 5.067, "c": 8.867, "alpha": 72.86, "beta": 82.63, "gamma": 81.04}, "sites": [["Li", "1a", 0, 0, 0], ["Li", "1a", -0.0009, 0.703, 0.3138], ["Li", "1a", 0.2561, 0.4695, 0.0759], ["Li", "1a", 0.4913, 0.8701, 0.1422], ["Li", "1a", 0.4952, 0.54, 0.4751], ["Li", "1a", 0.5256, 0.1871, 0.8071], ["Li", "1a", 0.7406, 0.9539, 0.5561], ["Li", "1a", 0.9711, 0.3868, 0.618], ["Rh", "1a", 0.229, 0.7832, 0.7313], ["Rh", "1a", 0.2545, 0.1198, 0.3917], ["Rh", "1a", 0.7453, 0.2834, 0.2274], ["Rh", "1a", 0.7599, 0.6234, 0.8876], ["O", "1a", 0.1197, 0.0911, 0.1893], ["O", "1a", 0.1247, 0.7573, 0.5239], ["O", "1a", 0.3555, 0.1514, 0.5978], ["O", "1a", 0.37, 0.8284, 0.9247], ["O", "1a", 0.378, 0.4914, 0.2716], ["O", "1a", 0.5957, 0.5767, 0.6992], ["O", "1a", 0.6216, 0.9165, 0.3496], ["O", "1a", 0.6471, 0.2625, 0.0163], ["O", "1a", 0.8709, 0.6432, 0.095], ["O", "1a", 0.8792, 0.3182, 0.4255], ["O", "1a", 0.8771, 0.9907, 0.7711]], "relaxed_in": "r²SCAN", "starting_structure": "a calculated one from the Open Quantum Materials Database"}, "ground_state": {"method": "r²SCAN", "program": "dft", "energy_above_hull_meV_per_atom": 51}, "notes_on_the_results": {"notes": ["By their coarse meshes of k-points, the list's energies can be several meV off.", "The polarisation is averaged over about 0.1 eV, and is negative since it favours the minority spin.", "The magnetic order is undecided, since the lowest states are too close to rank with confidence. One of them has opposed spins and no net moment, and the values are for another.", "This is the lowest state found from 35 collinear starts. The list's distances and energies, per Rh, are from rougher runs with fewer k-points, on the structure relaxed from parallel spins. With the full k-points, and relaxed only where that promised a gain, the best other state lies 2.1 meV per Rh higher. The list leaves out further states, from +5.0 up.", "It is a half-metal, with its gap in the majority spin.", "The ground state leaves out spin–orbit coupling, which is strong on Rh, and can change or remove the moments, and with them the order and any gap."]}}